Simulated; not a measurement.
{"material": "amorphous SiO₂/largely crystalline HfO₂ with an oxide layer of 75% Sr and 25% V", "family": "dipole layers between amorphous silica and largely crystalline hafnia", "design": {"dopant": "V", "codopant": "Sr", "share": 75}, "added_cations_1e14_per_cm2": {"Sr": 5.44, "V": 1.81}, "method": "Learned potentials made this structure. NEP89 quenched the two films, and PET-MAD relaxed them, and then, with every mass set to 25 u, melted the middle of the stack at 5000 K, held it at 3200 K for 4.5 ps, cooled it to 1400 K in 9 ps and then to 100 K, and relaxed it. r²SCAN at 500 eV (PAW, Γ point, dipole correction) then relaxed it for up to 12 steps, towards 0.12 eV/Å. Atoms tagged 0 stayed where the potentials put them, and those tagged 2 moved as one body. The undoped stacks' and crystalline oxides' values were calculated beforehand in the DFT code, with the same PAW files. A threshold shift is the vacuum step of a blank, which is the same stack with a layer of HfO₂, less this stack's.", "check_against_measurements": "This method missed its check: for six elements, differences between mean shifts were 0.32 V off, where 0.25 was allowed and predicting no change gives 0.44. That supports a large change's direction, and not its size. The other quantities are unchecked. Measured with Sr alone, in other stacks: the most negative of five caps of unknown dose (Kirsch et al., Applied Physics Letters, 2008), whose shifts were 0.25 to 0.6 V in size (Sivasubramani et al., VLSI Symposium 2007). No measured shift was compared for V.", "limits": "There is no silicon channel, gate metal or fixed charge, and the layer was put at the interface by hand. The potentials have no explicit long-range electrostatics. PET-MAD's energies favour large dipoles more than r²SCAN's do, so it probably exaggerates differences between layers. The slab's free faces can set its gap. The melt's height is fixed by an assumed volume for each oxide, which the added thickness mostly repeats.", "note": "This is one small glass. Its step scatters from glass to glass by 0.6 to 1.2 V, depending on the layer, so only the mean of many is a prediction. A state's shares are as the DFT code divides it among the atoms, and another division would give other shares.", "zero_of_the_shifts": "The blank only adds HfO₂ to HfO₂, which should shift nothing, yet its vacuum step lies 0.26 ± 0.05 V from that of the stack with no layer, for an unknown cause. So the zero of these shifts is unsure by about that much, and those from the blank were mostly more negative than the measured ones.", "threshold_shift_of_all_cells_V": {"mean": -0.966, "standard_error": 0.083, "cells": 128, "mean_from_the_stack_with_no_layer": -0.702}, "r2SCAN": {"vacuum_step_hafnia_less_silica_eV": -0.287, "slab_gap_eV": 2.472, "highest_filled_state_shares": {"O": 0.95, "Si": 0.0, "Hf": 0.05, "V": 0.0, "Sr": 0.0}, "lowest_empty_state_shares": {"O": 0.28, "Si": 0.01, "Hf": 0.02, "V": 0.68, "Sr": 0.01}, "threshold_shift_V": -0.803, "largest_force_left_eV_per_angstrom": 0.115, "dopants": {"Sr": {"effective_coordination_number": 4.7, "oxygen_bond_angstrom": 2.516, "share_of_its_oxygens_on_Si": 0.59, "share_of_its_oxygens_on_Hf": 0.41}, "V": {"effective_coordination_number": 3.86, "oxygen_bond_angstrom": 1.711, "share_of_its_oxygens_on_Si": 0.12, "share_of_its_oxygens_on_Hf": 0.62}}, "Si_O_Si_bridges": 41, "oxygens_on_one_Si": 13, "O_O_bonds": 0}, "structure_from_the_learned_potentials": {"cell_angstrom": [10.5, 10.5, 30.0], "elements": "O O O Si O O Si Si O O O O O O Si O O Si Si O O O Si O O Si Si Si Si O O O Si Si O O O O O O O O O Si O Si O O O O O O Si Si Si O Si O Si O Si O O Si O Si Si O O O O O O O Hf Hf O O O Hf O O O Hf O Hf Hf O O O O Hf O Hf O O Hf O Hf O Hf O O Hf O Hf O O O O O O Hf O O O O Hf Hf Hf O O O O O Hf O Hf O O O Hf Hf Hf O O Hf O Hf O O O O O O O O O V Sr O Sr Sr V O Sr Sr O O Sr O O O", "tags": "0101010001001100011110011111000000101000011100110011001110000000111100112121111221111222211111112111122221221222211122112221111212112112212211211111111111111111111", "positions_angstrom": [[1.491, 1.993, 9.076], [3.807, 2.155, 10.613], [9.067, 2.102, 5.57], [4.272, 4.166, 13.909], [9.126, 8.83, 7.728], [0.38, 8.608, 12.076], [10.117, 4.784, 8.452], [3.852, 3.66, 6.739], [1.049, 8.034, 7.795], [6.131, 9.651, 12.455], [8.272, 7.332, 5.728], [5.706, 0.946, 8.297], [7.512, 2.052, 10.102], [0.191, 10.17, 9.198], [5.2, 6.271, 7.354], [8.322, 10.027, 5.533], [3.523, 3.583, 8.299], [0.74, 0.874, 10.096], [1.415, 3.472, 13.764], [0.805, 4.226, 12.427], [8.156, 8.326, 11.614], [2.605, 4.09, 5.827], [10.39, 8.672, 8.73], [0.666, 7.446, 20.48], [9.631, 6.226, 12.077], [8.557, 2.16, 11.367], [6.679, 9.062, 11.1], [10.05, 4.735, 11.592], [1.323, 4.971, 6.201], [8.034, 4.657, 5.924], [4.728, 7.453, 6.348], [4.507, 6.543, 8.801], [7.152, 0.854, 9.048], [3.943, 8.838, 6.644], [2.748, 8.145, 10.546], [4.949, 4.838, 6.649], [10.325, 4.728, 10.016], [9.481, 3.463, 7.748], [6.614, 1.457, 5.851], [8.233, 0.871, 7.829], [0.058, 4.29, 5.462], [7.263, 10.009, 9.915], [4.174, 5.576, 13.216], [4.041, 7.969, 9.523], [1.112, 4.947, 7.83], [1.286, 8.006, 6.182], [10.027, 1.63, 10.838], [3.161, 6.765, 16.201], [4.82, 10.1, 6.217], [6.773, 6.34, 7.615], [8.75, 3.77, 11.793], [10.046, 7.62, 9.877], [9.26, 3.594, 6.131], [5.319, 1.043, 6.707], [2.981, 2.566, 9.402], [5.597, 3.272, 13.659], [5.79, 9.934, 15.994], [9.29, 6.03, 7.812], [9.034, 8.709, 6.103], [0.013, 8.662, 5.454], [8.076, 6.075, 6.731], [2.578, 8.879, 5.793], [1.52, 6.485, 5.704], [8.101, 0.973, 6.206], [5.425, 8.291, 10.353], [1.991, 9.108, 11.715], [9.664, 7.708, 11.425], [4.11, 1.26, 18.605], [3.565, 8.89, 8.223], [4.25, 2.17, 6.311], [2.982, 3.135, 13.443], [8.068, 1.518, 12.724], [6.808, 5.458, 23.84], [8.239, 1.374, 21.591], [4.096, 5.696, 23.94], [2.638, 8.379, 20.071], [10.266, 10.282, 15.591], [2.149, 1.576, 16.57], [6.944, 6.16, 14.959], [4.212, 1.793, 23.979], [8.12, 0.344, 23.982], [5.418, 0.724, 15.156], [0.796, 5.684, 17.582], [6.456, 9.501, 19.177], [1.888, 9.379, 18.378], [6.877, 7.386, 23.153], [1.314, 3.652, 22.37], [5.174, 7.408, 24.373], [10.394, 3.576, 23.959], [5.964, 0.388, 20.508], [6.443, 10.372, 17.403], [9.544, 1.123, 19.997], [2.888, 9.195, 13.002], [0.251, 1.575, 15.978], [7.921, 1.994, 18.687], [9.182, 6.597, 19.224], [9.47, 9.166, 23.775], [2.917, 6.816, 21.28], [3.715, 5.207, 20.102], [5.327, 5.992, 19.096], [9.272, 8.383, 20.388], [7.936, 8.144, 24.546], [8.223, 6.269, 22.009], [9.086, 5.195, 23.533], [5.603, 2.042, 22.546], [2.097, 0.825, 18.419], [2.626, 2.202, 22.897], [4.806, 5.483, 22.125], [9.771, 3.808, 19.194], [2.242, 5.108, 23.377], [2.89, 0.085, 24.139], [8.395, 9.099, 22.064], [6.298, 3.964, 22.391], [4.519, 8.752, 19.132], [3.175, 9.573, 21.745], [7.174, 4.277, 20.7], [10.169, 6.855, 24.019], [4.085, 9.022, 23.609], [4.486, 7.332, 17.657], [2.483, 4.955, 16.633], [4.543, 3.743, 24.454], [5.404, 0.103, 24.099], [7.931, 3.383, 23.438], [6.932, 8.972, 15.178], [9.131, 7.435, 15.932], [7.291, 5.86, 19.56], [1.842, 4.353, 20.493], [9.297, 1.888, 23.316], [7.196, 7.862, 20.088], [0.118, 0.438, 23.927], [4.615, 3.453, 20.644], [4.301, 1.576, 20.501], [6.74, 0.203, 22.473], [0.405, 5.528, 19.468], [0.144, 1.4, 18.268], [2.789, 7.436, 23.835], [1.599, 0.306, 22.406], [0.183, 1.989, 21.743], [1.206, 6.913, 22.628], [5.71, 8.857, 22.206], [0.159, 10.098, 20.643], [10.486, 5.227, 21.952], [0.748, 8.882, 22.742], [3.399, 4.215, 18.217], [4.085, 4.217, 15.548], [8.528, 9.926, 19.312], [2.341, 1.163, 20.476], [9.101, 2.874, 16.323], [7.487, 7.4, 15.925], [5.102, 2.557, 16.91], [2.859, 6.768, 18.817], [7.799, 3.785, 14.177], [8.644, 9.988, 13.753], [8.628, 3.316, 17.982], [6.653, 7.439, 17.48], [4.579, 7.726, 13.862], [0.901, 8.147, 16.468], [7.457, 4.544, 17.84], [0.499, 2.165, 14.056], [4.6, 1.138, 12.843], [1.772, 0.142, 11.11], [1.286, 4.386, 15.086], [4.607, 8.846, 16.232]]}, "structure_after_r2SCAN": {"cell_angstrom": [10.5, 10.5, 30.0], "elements": "O O O Si O O Si Si O O O O O O Si O O Si Si O O O Si O O Si Si Si Si O O O Si Si O O O O O O O O O Si O Si O O O O O O Si Si Si O Si O Si O Si O O Si O Si Si O O O O O O O Hf Hf O O O Hf O O O Hf O Hf Hf O O O O Hf O Hf O O Hf O Hf O Hf O O Hf O Hf O O O O O O Hf O O O O Hf Hf Hf O O O O O Hf O Hf O O O Hf Hf Hf O O Hf O Hf O O O O O O O O O V Sr O Sr Sr V O Sr Sr O O Sr O O O", "tags": "0101010001001100011110011111000000101000011100110011001110000000111100112121111221111222211111112111122221221222211122112221111212112112212211211111111111111111111", "positions_angstrom": [[1.491, 1.993, 9.076], [3.813, 2.128, 10.592], [9.067, 2.102, 5.57], [3.98, 4.025, 13.838], [9.126, 8.83, 7.728], [0.385, 8.582, 12.052], [10.117, 4.784, 8.452], [3.852, 3.66, 6.739], [1.049, 8.034, 7.795], [6.12, 9.726, 12.403], [8.272, 7.332, 5.728], [5.706, 0.946, 8.297], [7.477, 2.07, 10.069], [0.191, 10.172, 9.19], [5.2, 6.271, 7.354], [8.322, 10.027, 5.533], [3.523, 3.583, 8.299], [0.71, 0.887, 10.096], [1.168, 3.242, 13.736], [0.644, 4.137, 12.456], [8.132, 8.337, 11.618], [2.605, 4.09, 5.827], [10.39, 8.672, 8.73], [0.342, 7.408, 20.4], [9.597, 6.232, 12.059], [8.507, 2.181, 11.341], [6.666, 9.078, 11.08], [9.964, 4.729, 11.58], [1.323, 4.971, 6.201], [8.034, 4.657, 5.924], [4.728, 7.453, 6.348], [4.507, 6.543, 8.801], [7.152, 0.854, 9.048], [3.943, 8.838, 6.644], [2.73, 8.154, 10.524], [4.949, 4.838, 6.649], [10.322, 4.726, 10.017], [9.481, 3.463, 7.748], [6.614, 1.457, 5.851], [8.233, 0.871, 7.829], [0.058, 4.29, 5.462], [7.279, 9.996, 9.887], [3.762, 5.418, 13.123], [4.032, 7.969, 9.519], [1.112, 4.947, 7.83], [1.286, 8.006, 6.182], [9.981, 1.653, 10.802], [2.876, 6.654, 16.116], [4.82, 10.1, 6.217], [6.773, 6.34, 7.615], [8.631, 3.806, 11.719], [10.016, 7.626, 9.871], [9.26, 3.594, 6.131], [5.319, 1.043, 6.707], [2.978, 2.566, 9.401], [5.338, 3.2, 13.565], [5.464, 9.861, 15.953], [9.29, 6.03, 7.812], [9.034, 8.709, 6.103], [0.013, 8.662, 5.454], [8.076, 6.075, 6.731], [2.578, 8.879, 5.793], [1.52, 6.485, 5.704], [8.101, 0.973, 6.206], [5.414, 8.302, 10.337], [1.964, 9.106, 11.696], [9.64, 7.719, 11.422], [3.781, 1.217, 18.553], [3.565, 8.89, 8.223], [4.25, 2.17, 6.311], [2.734, 2.929, 13.42], [7.988, 1.557, 12.689], [6.462, 5.422, 23.758], [7.902, 1.329, 21.509], [3.75, 5.66, 23.858], [2.324, 8.349, 19.998], [9.952, 10.22, 15.614], [1.853, 1.479, 16.488], [6.567, 6.111, 14.797], [3.866, 1.757, 23.898], [7.774, 0.308, 23.9], [5.16, 0.669, 15.117], [0.501, 5.632, 17.478], [6.119, 9.463, 19.145], [1.56, 9.335, 18.313], [6.531, 7.35, 23.072], [0.967, 3.616, 22.289], [4.828, 7.372, 24.291], [10.047, 3.54, 23.877], [5.62, 0.361, 20.437], [6.126, 10.291, 17.357], [9.205, 1.082, 19.923], [2.869, 9.194, 12.974], [-0.038, 1.525, 15.912], [7.618, 1.963, 18.59], [8.868, 6.564, 19.129], [9.124, 9.13, 23.693], [2.603, 6.81, 21.218], [3.401, 5.178, 20.065], [5.013, 5.937, 19.033], [8.934, 8.339, 20.316], [7.59, 8.108, 24.465], [7.877, 6.232, 21.927], [8.74, 5.159, 23.452], [5.257, 2.006, 22.465], [1.773, 0.778, 18.346], [2.28, 2.166, 22.816], [4.46, 5.447, 22.043], [9.459, 3.8, 19.098], [1.895, 5.072, 23.295], [2.544, 0.049, 24.057], [8.049, 9.063, 21.983], [5.952, 3.928, 22.31], [4.201, 8.688, 19.063], [2.846, 9.572, 21.655], [6.831, 4.224, 20.615], [9.823, 6.819, 23.938], [3.739, 8.986, 23.527], [4.163, 7.26, 17.602], [2.188, 4.839, 16.564], [4.197, 3.707, 24.372], [5.058, 0.067, 24.018], [7.585, 3.347, 23.356], [6.585, 8.877, 15.129], [8.814, 7.348, 15.758], [6.984, 5.803, 19.485], [1.522, 4.348, 20.415], [8.951, 1.851, 23.235], [6.868, 7.807, 19.998], [-0.228, 0.402, 23.845], [4.27, 3.41, 20.581], [3.946, 1.533, 20.449], [6.394, 0.167, 22.392], [0.101, 5.507, 19.37], [-0.169, 1.401, 18.195], [2.443, 7.4, 23.753], [1.253, 0.27, 22.324], [-0.16, 1.961, 21.657], [0.859, 6.877, 22.546], [5.364, 8.821, 22.124], [-0.173, 10.063, 20.561], [10.14, 5.186, 21.867], [0.401, 8.846, 22.661], [3.094, 4.151, 18.148], [3.804, 4.109, 15.477], [8.189, 9.887, 19.248], [1.986, 1.145, 20.389], [8.794, 2.826, 16.212], [7.166, 7.299, 15.809], [4.864, 2.501, 16.901], [2.528, 6.717, 18.75], [7.514, 3.745, 14.083], [8.311, 10.004, 13.792], [8.341, 3.276, 17.876], [6.331, 7.316, 17.35], [4.292, 7.49, 13.916], [0.572, 8.083, 16.439], [7.16, 4.5, 17.746], [0.241, 1.934, 13.927], [4.355, 0.992, 12.822], [1.738, 0.153, 11.116], [0.972, 4.06, 15.117], [4.266, 8.795, 16.195]]}, "run_times": ["melt and quench of 2 cells with the learned potential PET-MAD, 64 runs (163 atoms): 2,560 to 5,248 s each on 4 vCPUs (AMD EPYC, Intel Xeon).", "r²SCAN relaxation, 128 runs (163 atoms): 107 to 1,574 s each on 16 vCPUs (AMD EPYC, Intel Xeon).", "HSE06 single point, 4 runs (163 atoms): 439 to 1,027 s each on 16 vCPUs (AMD EPYC, Intel Xeon)."]}